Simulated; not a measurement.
{"material": "amorphous Al₂O₃", "defect": "interstitial Zn", "method": "These results are calculated by density functional theory, in the hybrid HSE06 unless a key names another functional. The film is modelled by 6 periodic cells, with no surface, which were chosen from 8 for a low energy and a wide gap. First the learned potential PET-MAD-S 1.6 quenched them from the melt at about 60 K/ps, with springs to keep hot anions from pairing. r²SCAN then aged each by keeping whichever of over 100 local disturbances lowered it, and r²SCAN+rVV10 relaxed it to zero stress. Plain r²SCAN then relaxed its atoms once more. Each site is a random hollow of a cell. The film only relaxes about the defect, and isn't melted or annealed with it, so an impurity that was there during growth may be bonded otherwise. The search can move the defect by a bond or more, and to another place at each charge. Our plane-wave PAW DFT code relaxed each charge at fixed volume and spin, first in r²SCAN (500 eV) from distorted starts and from the neighbouring charges' structures, and then in HSE06 (450 eV) from the best of those, at the k-point (¼, ¼, ¼), with Γ too for the band edges. Spin–orbit coupling and zero-point motion are left out. Charged cells have Kumagai and Oba's correction, and vertical levels that of Gake et al., both in our own code, with the film's dielectric constants from perturbation theory in r²SCAN, at Γ in one to three of its cells.", "known_error": "In our tests, mostly on vacancies, H and main-group guests in oxides and nitrides, a site's thermodynamic level in HSE06 moved by 0.05 eV in VASP at the same structures (root mean square), by 0.2 in a cell four times as large, and by 0.2 with 60% more starts, which moved a mean of six sites by 0.1. Most hardly moved, and a few by 1 eV or more. Those starts moved HSE06's vertical levels by 0.4 eV, and formation energies in both HSE06 and r²SCAN by 0.2, apart from two sites in Si₃N₄. Where we compared them, HSE06's gaps of such cells lay from about 1.5 eV under measured ones (SiO₂ and AlN) to about 1 over (Nb₂O₅), so whether a level near an edge is in a real film's gap isn't settled.", "check_against_measurements": "In HSE06, eleven vertical levels in amorphous oxides were 0.9 eV from measured absorption, photoemission and detrapping energies (root mean square), which misses our bar of 0.6, though an absorption also has the attraction that these leave out. The error in a change was 1.2 eV, against 2.1 for predicting none. HSE06's thermodynamic levels in two silicate glasses failed against redox potentials in melts: under 80% of pairs were in order, and changes were worse than predicting none. A melt compensates each charge and these cells don't, and the errors follow the defect's charge, by about 1 eV for each unit.", "definitions": "A level is the Fermi level at which two relaxed charges are equal in energy, whatever barrier lies between them. A vertical level keeps the atoms of its first charge, and has no attraction between electron and hole. Each method's edges are its own highest filled and lowest empty levels of the same cell with nothing added. They can be tail states, and they and the film's own traps can lie on the miscoordinated atoms that a fast quench leaves. U is the level at which a charge gains an electron less that at which it loses one. It is given only at sites where every carrier is on or beside the defect, and the spin on the Zn changes in both steps with no bond between anions made or broken, so its mean needn't be the difference of the mean levels. A carrier counts as spread if under about half of it lies in a sphere of 15 atoms' volume. So small a cell can't hold a shallow, hydrogen-like state. A state with no unpaired electron is spin-restricted. Each method has its own state of each charge, which is the lowest that it found, except that one with a spread carrier has to be 0.7 eV lower to count, and one with a carrier trapped elsewhere 0.5 eV. Charges that weren't tried can be lower, as the film itself can trap further carriers. A bond is any contact within 0.45 Å of the covalent radii's sum that no third atom bridges at over 80°. Formation energies have the Fermi level at the method's own valence edge, and exchange atoms with hcp Zn. They leave out what the glass itself gained, where undoing the defect shows a gain. If the Zn held all the change, its formal valence would be the charge. An atom's spin or share is that in its Voronoi cell.", "charges_tried": ["+2", "+1", "0"], "site": "2 of 6", "place_angstrom": [8.47, 2.03, 1.09], "the_host_cells_atoms_by_number_of_bonds_in_r2scan": {"Al": {"4": 15, "5": 23, "6": 6}, "O": {"3": 53, "4": 13}}, "structure_before_relaxing_made_from_the_r2scan_host": {"lattice_angstrom": [[10.613, 0.201, -0.081], [0.205, 10.437, 0.081], [-0.082, 0.079, 10.507]], "positions_angstrom": {"Al1": [0.09, 1.56, 0.84], "Al2": [10.36, 4.73, 2.03], "Al3": [6.08, 9.12, 5.41], "Al4": [9.08, 7.19, 0.72], "Al5": [10.92, 10.19, 6.19], "Al6": [1.1, 4.56, 4.69], "Al7": [6.62, 8.23, 0.24], "Al8": [9.06, 8.56, 5.36], "Al9": [1.17, 6.33, 0.69], "Al10": [4.14, 3.89, 6.07], "Al11": [7.08, 5.2, 1.77], "Al12": [8.58, 2.74, 2.85], "Al13": [2.58, 0.48, 10.49], "Al14": [9.51, 4.34, 10.03], "Al15": [2.22, 7.5, 3.26], "Al16": [2.23, 0.08, 2.8], "Al17": [2.49, 2.92, 2.47], "Al18": [5.13, 1.25, 6.06], "Al19": [7.21, 7.86, 8.08], "Al20": [0.53, 5.56, 7.91], "Al21": [8.42, 10.6, 7.16], "Al22": [1.73, 3.21, 9.79], "Al23": [7.7, 0.56, 4.2], "Al24": [4.94, 3.39, 0.65], "Al25": [4.23, 6.46, 1.15], "Al26": [4.42, 6.78, 4.52], "Al27": [8.57, 10.39, 1.24], "Al28": [3.4, 0.84, 7.99], "Al29": [3.11, 9.39, 5.75], "Al30": [7.22, 7.48, 3.51], "Al31": [3.38, 5.25, 9.05], "Al32": [4.31, 8.61, 8.99], "Al33": [5.32, 0.55, 1.58], "Al34": [9.28, 2.84, 5.79], "Al35": [1.35, 7.0, 5.89], "Al36": [0.6, 8.96, 0.97], "Al37": [8.89, 1.88, 8.99], "Al38": [0.77, 8.59, 8.83], "Al39": [8.07, 4.79, 7.88], "Al40": [5.87, 0.5, 9.29], "Al41": [1.98, 2.05, 5.36], "Al42": [5.67, 2.74, 3.42], "Al43": [5.21, 6.2, 7.2], "Al44": [8.29, 5.3, 4.63], "O45": [8.32, 8.74, 7.01], "O46": [2.55, 9.13, 3.89], "O47": [5.61, 7.96, 4.1], "O48": [4.9, 7.86, 0.37], "O49": [7.68, 9.16, 4.2], "O50": [2.32, 1.61, 3.64], "O51": [1.3, 4.11, 2.92], "O52": [4.42, 4.56, 7.69], "O53": [2.65, 3.84, 5.13], "O54": [8.09, 3.51, 9.12], "O55": [4.93, 5.49, 5.53], "O56": [3.56, 0.18, 1.6], "O57": [6.92, 5.65, 3.52], "O58": [7.93, 7.68, 9.81], "O59": [6.89, 6.04, 7.9], "O60": [4.64, 10.19, 5.4], "O61": [0.76, 0.08, 1.77], "O62": [8.58, 7.0, 4.72], "O63": [9.1, 1.82, 7.19], "O64": [3.36, 1.94, 6.51], "O65": [9.35, 4.43, 3.54], "O66": [6.83, 9.94, 0.89], "O67": [7.57, 0.63, 8.7], "O68": [8.4, 4.39, 6.17], "O69": [5.33, 2.82, 5.15], "O70": [6.1, 9.01, 8.99], "O71": [10.71, 7.76, 10.08], "O72": [4.14, 6.87, 8.51], "O73": [3.13, 7.54, 5.64], "O74": [3.75, 6.57, 2.88], "O75": [10.49, 2.8, 9.6], "O76": [10.85, 8.54, 5.49], "O77": [1.85, 2.16, 0.93], "O78": [9.48, 8.92, 1.32], "O79": [8.15, 2.31, 4.53], "O80": [1.4, 6.33, 4.22], "O81": [1.78, 4.55, 8.55], "O82": [2.77, 6.14, 10.64], "O83": [0.5, 5.4, 6.19], "O84": [0.35, 2.83, 5.37], "O85": [1.73, 7.82, 1.67], "O86": [5.88, 7.9, 6.69], "O87": [1.59, 0.27, 5.76], "O88": [7.36, 7.29, 1.71], "O89": [10.36, 6.49, 1.81], "O90": [0.6, 4.6, 0.35], "O91": [8.48, 0.91, 2.59], "O92": [5.16, 1.19, 7.84], "O93": [9.6, 5.42, 8.55], "O94": [9.32, 0.88, 0.03], "O95": [9.36, 10.47, 5.44], "O96": [4.26, 3.12, 2.33], "O97": [1.21, 7.22, 7.77], "O98": [6.96, 3.41, 2.33], "O99": [9.81, 3.02, 1.61], "O100": [6.74, 0.37, 5.86], "O101": [2.28, 1.61, 9.1], "O102": [5.49, 5.13, 0.93], "O103": [5.94, 1.0, 3.18], "O104": [5.6, 1.76, 0.26], "O105": [8.56, 5.19, 0.74], "O106": [3.3, 9.5, 7.62], "O107": [3.5, 3.78, 10.14], "O108": [4.25, 10.33, 9.73], "O109": [1.6, 9.6, 10.1], "O110": [10.49, 9.99, 7.86], "Zn111": [8.47, 2.03, 1.09]}}, "gap_in_hse06_ev": 5.55, "gap_in_r2scan_ev": 4.45, "levels": [{"charges": "+2/+1", "above_valence_edge_in_hse06_ev": 3.75, "below_conduction_edge_in_hse06_ev": 1.81, "above_valence_edge_in_r2scan_ev": 2.77}, {"charges": "+1/0", "above_valence_edge_in_hse06_ev": 3.57, "below_conduction_edge_in_hse06_ev": 1.98, "above_valence_edge_in_r2scan_ev": 2.69}, {"charges": "+2/0", "above_valence_edge_in_hse06_ev": 3.66, "below_conduction_edge_in_hse06_ev": 1.89, "above_valence_edge_in_r2scan_ev": 2.73}], "vertical_levels": [{"from_charge": "+1", "to_charge": "+2", "above_valence_edge_in_hse06_ev": 1.86, "below_conduction_edge_in_hse06_ev": 3.69}, {"from_charge": "+1", "to_charge": "0", "above_valence_edge_in_hse06_ev": 5.01, "below_conduction_edge_in_hse06_ev": 0.54}, {"from_charge": "0", "to_charge": "+1", "above_valence_edge_in_hse06_ev": 1.95, "below_conduction_edge_in_hse06_ev": 3.6}], "u_by_charge_in_hse06_ev": {"+1": -0.18}, "states_in_hse06": [{"charge": "+2", "unpaired_electrons": 0, "lowest_of_the_charges_tried_at_fermi_levels": "below 3.66 eV", "formation_energy_in_r2scan_ev": -3.14, "correction_included_in_hse06_ev": 1.25, "bonds_of_the_added_Zn": "O at 1.92, O at 1.93, O at 1.94, O at 2.32 Å", "unpaired_electrons_tried_in_either_method": [0], "starts": {"HSE06": 1, "r²SCAN": 8}, "largest_force_ev_per_angstrom": 0.043, "relaxed_positions_of_atoms_that_moved_over_0.15_angstrom": {"Al24": [5.09, 3.5, 0.91], "Al28": [3.31, 0.68, 7.96], "Al40": [5.93, 0.31, 9.31], "O101": [2.46, 1.71, 9.13], "O102": [5.5, 5.26, 1.03], "O107": [3.74, 3.86, 10.17], "Zn111": [4.73, 2.76, -1.71]}}, {"charge": "+1", "unpaired_electrons": 1, "carriers": "on or beside the defect", "formation_energy_in_r2scan_ev": -0.36, "correction_included_in_hse06_ev": 0.42, "bonds_of_the_added_Zn": "O at 1.99, O at 2.07, Al at 2.65 Å", "atoms_with_most_spin": [{"atom": "Zn111", "spin": 0.46}], "unpaired_electrons_tried_in_either_method": [1], "starts": {"HSE06": 1, "r²SCAN": 19}, "largest_force_ev_per_angstrom": 0.03, "relaxed_positions_of_atoms_that_moved_over_0.15_angstrom": {"Zn111": [5.62, 3.12, -1.83]}}, {"charge": "0", "unpaired_electrons": 0, "carriers": "on or beside the defect", "lowest_of_the_charges_tried_at_fermi_levels": "above 3.66 eV", "formation_energy_in_r2scan_ev": 2.32, "bonds_of_the_added_Zn": "O at 2.13, O at 2.31, Al at 2.48 Å", "other_minima": [{"uncorrected_energy_over_this_in_hse06_ev": 0.09, "unpaired_electrons": 0}], "unpaired_electrons_tried_in_either_method": [0, 2], "starts": {"HSE06": 2, "r²SCAN": 31}, "largest_force_ev_per_angstrom": 0.024, "relaxed_positions_of_atoms_that_moved_over_0.15_angstrom": {"Al39": [7.92, 4.64, 7.9], "O52": [4.24, 4.62, 7.6], "O54": [8.17, 3.44, 9.32], "Zn111": [6.05, 3.05, -2.52]}}]}